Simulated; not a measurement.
{"film": "amorphous Ga–Zn oxide (Ga:Zn = 2:1)", "defect": "one added O", "series": "Added O atoms in amorphous Ga–Zn oxide (Ga:Zn = 2:1), from site to site", "method": "Plane-wave PAW DFT in our DFT code, at the one k-point (¼, ¼, ¼) and at the film's own fixed lattice. r²SCAN found the structures, with the middle of a smooth cutoff at 330 eV in the searches and then at 540 eV. HSE06, DD-PBE0 and HISS are single points at those structures, at 510 eV. DD-PBE0 has 1/ε∞ = 0.313 of exact exchange, by the film's calculated ε∞, and HISS is a double range-separated hybrid. An even number of electrons was relaxed without spin, and then tested for a lower magnetic state in r²SCAN, but in the hybrids only at a peroxide's saddles with a narrow gap. \"HSE06, relaxed\" is no single point, but has each structure converged again in HSE06. At each charge DFT relaxed starting structures about the site. Where a first round of those gave a form of the wanted sort, with an even number of electrons, a learned potential proposed more. The lowest form of that sort was taken, which needn't be the lowest in the cell. Where hops were searched, it then settled, step by step, into any lower minimum that it reaches with its charge kept, either over less than 0.2 eV or, if that minimum is no hop away, by a way no higher than its lowest hop. The film wasn't annealed about it. At −2 the added O is an oxide ion like the rest, and is taken to be the one that is left over when all O are matched to the perfect film's sites by the least movement. At 0 two O are bonded, as a peroxide. The first starts lay within about 3.5 Å of the chosen O, and were followed wherever they relaxed to. The charge −1, which has one hole within 4.2 Å of the added O, was searched from their forms. A single hole counts as trapped if two atoms have at least 0.45 of its spin in r²SCAN, by Hirshfeld's moments. r²SCAN tends to spread a hole, and to distort the film too little about it. It may find none where a hybrid would, and the hybrids' single points may bind one too weakly. That, or a missed form, would make the correlation energy U too low. So a hole was also relaxed in HSE06 directly, with the metals pushed back from one O near the defect, and the spin set there. It began from r²SCAN's lowest minimum, or from the form with no hole, and r²SCAN's starts may include its result. In \"HSE06, relaxed\", levels and comparisons between sites take the lower of the two forms, unless that hole went over 4.2 Å away. Where it's over 0.1 eV the lower, those comparisons leave out the other methods' values that involve this charge, as a film's means always do. They leave out those values in every method where HSE06's hole didn't stay at the defect, and r²SCAN's lies over 0.2 eV above one that spread or went elsewhere. A formation energy has the Fermi level at the same method's conduction edge, counts O from ½O₂ at rest, and has Kumagai and Oba's correction for a charge's images. A level (q/q′) is the Fermi level at which those charges' lowest forms tie. Unless they say otherwise, levels are counted from the same method's conduction edge in the perfect cell, with its atoms at rest, so a positive one is in the band. The valence edge is that cell's highest filled level, and a level under it means that the holes would rather be in the band. Two charges' forms may lie at different places, and what is calculated from both then includes the energy of that move. The edges are from a 2×2×2 mesh through Γ. Electrons that spread over more than a quarter of the atoms are the band's, and give no value. Atoms' charges and spins, lengths and harmonic wavenumbers are r²SCAN's, the last with all but the defect's own atoms held. A free energy adds the ideal gases, those atoms' modes and an O₂'s spin states, less the chosen O's three modes for each O of the film that those atoms include or replace, and no other change in the film's vibrations or edges. To see whether the glass itself had relaxed, each of r²SCAN's forms was undone and relaxed, which can miss a gain. A form one hop away wasn't, and may include one. It's the end of a hop that was recorded, and others may end lower. In, Ga and Zn count as bonded to O, F or N within 2.65, 2.35 and 2.5 Å, and to Cl within 0.35 more. Two anions are bonded within 2.1 Å, or 2.3 with Cl. A metal's count of O leaves out an added O₂. Its bond to O is broken or made if it passes that length by 0.15 Å on both sides. Coordinates are in Å from the middle of the defect's anions, or from the O that has most of a lone hole, as are a form's distances to the chosen site and to other forms. The film's change leaves out any atom that is added or taken out, with its bonds.", "film's_making": "The film is modelled by 8 cubic, periodic and stoichiometric cells of 168 atoms, with no surface and no hydrogen of their own. A learned potential cooled each from a melt, at 10 K/ps from 1,900 to 700 K, at no pressure. r²SCAN relaxed the cells to zero pressure, though a cube keeps a shear stress of about 1 GPa, and aged them: it put a vacancy (neutral, and +2) or a proton at each O, or a hydride beside each metal atom, relaxed, undid that and relaxed again, and kept any form that was over 0.04 eV lower with no O–O or metal–metal bond. A wider search can still find lower ones. A sputtered or ALD film isn't made so, and its structure may differ.", "known_errors": "At 30 sites of ten such defects in three compositions, r²SCAN's search was repeated with up to twice the starts and other random shakes. Of their 55 forms, 51 kept their energy within 0.05 eV. The other four differed by 0.3 to 0.5 eV (20 to 35% of r²SCAN's mean gap), two each way, so a search can miss a lower form. In cells four times as large, relaxed again in r²SCAN at the lower cutoff and with no new search, 55 formation energies moved by 0.13 eV, and 39 levels by 0.12 (root mean squares; both about 9% of that gap). Those of charged added O, of two holes and of two trapped electrons moved by up to 0.5. At the same structures, 16 r²SCAN levels differed in VASP by 0.04 eV, and 47 formation energies by 0.08 (root mean squares; 3 and 6% of that gap). From each method's conduction edge, 27 two-electron levels of added O, and of N, F or Cl in an O's place, lay on average 0.60 eV higher in r²SCAN than in the RPA with G₀W₀'s edge, and 0.42 higher in HSE06 (20 and 14% of G₀W₀'s gap). DD-PBE0's and HISS's differed from the RPA's by 2 and 4% of it (root mean squares).", "lab_check": "No energy or level of this defect in an amorphous film was compared with a measurement, so those and their trends with composition are unchecked. We found no sound measured energy of a peroxide of In, Ga or Zn. In crystals, the enthalpies of making Li₂O₂, SrO₂ and BaO₂ from their metals' oxides and O₂ were compared with measured ones, at 298 K and with r²SCAN's harmonic modes. HSE06's were too high by 0.29 eV for each added O (a root mean square; 49% of their size), which misses our bar of 0.2 eV, DD-PBE0's by 49%, HISS's by 41% and r²SCAN's by 27%. HSE06's changes between metals were off by 17% of the measured changes, within our bar of 50%. HSE06's gap of amorphous InGaZnO₄ is 21% under measured ones, and DD-PBE0's and HISS's are 8 to 9% over.", "cell": {"atoms": "Ga48 Zn24 O96", "side_Å": 12.94, "film's_density_g/cm³": 5.08}, "site": "cell 8, site 148, an O that was chosen at random, apart from its cell's others", "cell's_gap_eV": {"r²SCAN": 2.05, "HSE06": 3.3, "DD-PBE0": 4.65, "HISS": 4.25, "HSE06, relaxed": 3.33}, "calculated_static_permittivity_in_the_correction": 10.4, "charges": [{"charge": "0", "starting_structures": "48", "it_is": "a peroxide ion", "bonds": ["O–O at 1.503 Å"], "its_anions": [{"atom": "O", "its_metals_(and_how_many_O_each_has)": "Ga at 1.89 Å (4 O), Zn at 2.10 Å (5 O)", "Bader_charge_e": -0.7}, {"atom": "O", "its_metals_(and_how_many_O_each_has)": "Ga at 1.95 Å (4 O), Zn at 2.16 Å (4 O), Zn at 2.22 Å (5 O)", "Bader_charge_e": -0.72}], "from_the_chosen_site_Å": 3.25, "film's_change": {"furthest_move": "O by 0.74 Å", "move_over_0.5_Å": "2 O, 1 Zn and 1 Ga", "bonds_broken": "1 Ga–O and 1 Zn–O", "bonds_made": "1 Ga–O and 2 Zn–O"}, "atoms_within_3.5_Å_xyz": "O 0.63 0.36 0.20; O -0.63 -0.36 -0.20; Zn -0.55 0.21 1.94; Ga 0.06 -2.18 -0.36; Ga 1.53 1.05 -1.30; Zn -1.45 0.84 -1.80; O 0.27 0.91 -2.64; O 1.51 -2.30 0.71; O -1.31 1.94 1.86; O -1.26 2.58 -0.95; O 0.45 -2.21 -2.11; O 3.06 0.04 -1.35; O 0.24 -1.02 3.19; O -2.24 -1.00 2.31; Zn 3.07 -1.58 -0.28", "its_own_atoms'_wavenumbers_cm⁻¹": [867, 525, 460, 341, 236, 195], "formation_energy_eV": {"r²SCAN": 0.82, "HSE06": 1.03, "DD-PBE0": 1.03, "HISS": 1.03, "HSE06, relaxed": 1.02}, "to_add_for_a_free_energy_eV": {"against": "0.2 bar of O₂"}}, {"charge": "−1", "starting_structures": "8, of which 7 spread the hole over many atoms", "its_anions": [{"atom": "O", "its_metals_(and_how_many_O_each_has)": "Ga at 1.83 Å (4 O), Zn at 2.00 Å (5 O)", "Bader_charge_e": -0.92, "spin": 0.62}], "atoms_with_at_least_0.1_of_the_hole's_spin": [{"atom": "O", "its_metals_(and_how_many_O_each_has)": "Ga at 1.83 Å (4 O), Zn at 2.00 Å (5 O)", "Bader_charge_e": -0.92, "spin": 0.62, "is_the_defect's_own_atom": true}, {"atom": "O", "its_metals_(and_how_many_O_each_has)": "Ga at 1.84 Å (4 O), Zn at 1.97 Å (4 O), Zn at 2.01 Å (5 O)", "Bader_charge_e": -1.13, "spin": 0.32, "from_the_first_Å": 2.31, "is_the_defect's_own_atom": false}], "from_the_chosen_site_Å": 4.04, "film's_change": {"furthest_move": "O by 1.03 Å", "move_over_0.5_Å": "1 O and 1 Zn", "bonds_broken": "1 Ga–O", "bonds_made": "2 Zn–O"}, "atoms_within_3.5_Å_xyz": "O 0.00 0.00 0.00; Ga 0.47 0.57 -1.67; Zn -1.59 -0.31 1.17; O -2.00 -0.93 -0.70; O 2.00 -0.47 -1.89; O 0.34 -2.87 0.15; Zn 1.90 -2.07 -0.76; Ga -1.16 -2.56 -0.84; O 0.83 2.36 -1.74; O -0.94 -1.48 2.62; O -2.46 1.42 1.38; O -0.78 0.37 -3.06; Zn -2.53 0.28 -2.17; O 1.97 0.20 2.70; O -2.33 2.08 -1.41", "formation_energy_eV": {"r²SCAN": -0.28, "HSE06": -0.19, "DD-PBE0": -0.78, "HISS": -0.67, "HSE06, relaxed": -0.23}, "of_which_the_images'_correction_in_r²SCAN_eV": 0.15, "the_hole_as_it_relaxed_in_HSE06_directly,_with_that_method's_lengths_and_spins": {"its_anions": [{"atom": "O", "its_metals_(and_how_many_O_each_has)": "Ga at 1.83 Å (4 O), Zn at 2.04 Å (5 O)", "spin": 0.7}], "atoms_with_at_least_0.1_of_the_hole's_spin": [{"atom": "O", "its_metals_(and_how_many_O_each_has)": "Ga at 1.83 Å (4 O), Zn at 2.04 Å (5 O)", "spin": 0.7, "is_the_defect's_own_atom": true}, {"atom": "O", "its_metals_(and_how_many_O_each_has)": "Ga at 1.82 Å (4 O), Zn at 1.98 Å (4 O), Zn at 2.00 Å (5 O)", "spin": 0.26, "from_the_first_Å": 2.29, "is_the_defect's_own_atom": false}], "from_the_chosen_site_Å": 4.1, "from_the_other_charges'_forms_Å": {"0": 1.4, "−2": 3.1}, "film's_change": {"furthest_move": "O by 0.96 Å", "move_over_0.5_Å": "1 O and 1 Zn", "bonds_broken": "2 Ga–O", "bonds_made": "2 Zn–O"}, "formation_energy_eV": {"HSE06, relaxed": -0.23}}}, {"charge": "−2", "starting_structures": "48", "it_is": "an oxide ion", "its_anions": [{"atom": "O", "its_metals_(and_how_many_O_each_has)": "Ga at 1.90 Å (4 O), Ga at 1.97 Å (5 O), Zn at 2.00 Å (4 O), Zn at 2.37 Å (5 O)", "Bader_charge_e": -1.32}], "from_the_chosen_site_Å": 3.07, "film's_change": {"furthest_move": "O by 1.37 Å", "move_over_0.5_Å": "7 O, 3 Ga and 1 Zn", "bonds_broken": "5 Ga–O", "bonds_made": "4 Ga–O and 3 Zn–O"}, "atoms_within_3.5_Å_xyz": "O 0.00 0.00 0.00; Ga 1.70 -0.86 0.02; Ga -1.32 -1.18 0.87; Zn 0.01 1.45 -1.39; Zn 0.99 1.00 1.91; O 2.42 0.84 0.47; O -0.25 -2.61 0.23; O -0.82 -0.35 2.50; O -2.80 -0.59 -0.04; O 1.64 -1.73 -1.57; Ga -0.15 -2.44 -1.70; Ga -2.93 1.18 -0.52; O -2.25 2.16 0.91; O 1.75 1.46 -2.35; O -1.91 1.88 -1.92; O 0.33 3.26 -0.72; O 0.24 2.73 2.11; O -0.37 -1.31 -3.20; Zn -2.16 1.09 2.52", "its_own_atoms'_wavenumbers_cm⁻¹": [563, 505, 281], "formation_energy_eV": {"r²SCAN": -2.13, "HSE06": -2.39, "DD-PBE0": -3.5, "HISS": -3.1, "HSE06, relaxed": -2.42}, "of_which_the_images'_correction_in_r²SCAN_eV": 0.39, "to_add_for_a_free_energy_eV": {"against": "0.2 bar of O₂"}}], "between_the_charges'_forms_in_r²SCAN_Å": {"0 and −1": 1.3, "0 and −2": 1.8, "−1 and −2": 3.1}, "levels_from_the_conduction_edge_eV": {"(0/−2)": {"r²SCAN": -1.48, "HSE06": -1.71, "DD-PBE0": -2.26, "HISS": -2.06, "HSE06, relaxed": -1.72}, "(0/−1)": {"r²SCAN": -1.1, "HSE06": -1.22, "DD-PBE0": -1.81, "HISS": -1.69, "HSE06, relaxed": -1.25}, "(−1/−2)": {"r²SCAN": -1.85, "HSE06": -2.2, "DD-PBE0": -2.71, "HISS": -2.43, "HSE06, relaxed": -2.19}}, "those_levels_over_the_valence_edge_eV": {"(0/−2)": {"r²SCAN": 0.57, "HSE06": 1.6, "DD-PBE0": 2.39, "HISS": 2.18, "HSE06, relaxed": 1.62}, "(0/−1)": {"r²SCAN": 0.95, "HSE06": 2.08, "DD-PBE0": 2.84, "HISS": 2.55, "HSE06, relaxed": 2.09}, "(−1/−2)": {"r²SCAN": 0.2, "HSE06": 1.11, "DD-PBE0": 1.94, "HISS": 1.81, "HSE06, relaxed": 1.15}}, "correlation_energy_U,_the_second_electron's_level_less_the_first's_eV": {"r²SCAN": -0.75, "HSE06": -0.98, "DD-PBE0": -0.9, "HISS": -0.74, "HSE06, relaxed": -0.94}, "stablest_of_these_charges_at_the_conduction_edge,_before_any_hop": {"r²SCAN": "−2", "HSE06": "−2", "DD-PBE0": "−2", "HISS": "−2", "HSE06, relaxed": "−2"}, "those_methods_agree_on_it": true, "notes": ["At charge 0, the film doesn't go back once the defect is undone, but in r²SCAN stays 0.07 eV over where it began.", "At charge −2, the film doesn't go back once the defect is undone, but in r²SCAN stays 0.09 eV over where it began."], "note_on_the_runs": "A run of rough relaxations has up to four, with the time of all and the steps of the longest.", "run_times": ["rough r²SCAN relaxations of a search, in our DFT code, 40 runs (168 to 169 atoms): 90 to 2,583 s each on 4 vCPUs (AMD EPYC, Intel Xeon).", "relaxations with a learned potential, and not DFT, 2 runs (169 atoms): 6 to 9 s each on one shared H100.", "r²SCAN relaxation and single point, in our DFT code, 6 runs (168 to 169 atoms): 240 to 611 s each on 8 vCPUs (AMD EPYC, Intel Xeon).", "single points in HSE06, DD-PBE0, HISS, with the search for lower states, in our DFT code, 4 runs (168 to 169 atoms): 39 to 135 s each on one H100.", "HSE06 relaxation and single point, in our DFT code, 5 runs (168 to 169 atoms): 20 to 62 s each on one H100.", "r²SCAN force constants by finite differences, in our DFT code, 3 runs (168 to 169 atoms): 251 to 701 s each on 8 vCPUs (AMD EPYC, Intel Xeon).", "the molecule O₂ in each method, in our DFT code (2 atoms): 43 s on one H200.", "single points in r²SCAN, HSE06, DD-PBE0, HISS, with the search for lower states, in our DFT code (168 atoms): 124 s on one H100.", "single points in HSE06, with the search for lower states, in our DFT code (168 atoms): 38 s on one H100."]}